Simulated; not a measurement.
{"property": "adsorption energy", "adsorbate": "HF", "adsorbate_name": "hydrogen fluoride", "adsorbate_formula": "HF", "surface": "bare θ-TaN(0001), ending in Ta", "series": ["Adsorption of the hydrides of C, N, O and F on bare θ-TaN(0001), ending in Ta, changing the element", "Adsorption of the hydrogen halides on bare θ-TaN(0001), ending in Ta, changing the halogen", "Adsorption of fluorinating gases on bare θ-TaN(0001), ending in Ta, changing the gas", "Adsorption of HF on the bare close-packed faces of TiN, TaN and WC, changing the compound"], "definition": "The energy of the slab with one adsorbate, less those of the relaxed clean slab and the free adsorbate, so that a negative one means binding. It has no zero-point, thermal or spin–orbit term.", "method": "Plane-wave PAW DFT, with a dipole correction and Gaussian smearing of 0.2 eV, extrapolated to none. r²SCAN+rVV10 relaxed the slabs at a cutoff of 570 eV with a shifted 2×2 mesh, and their energies are single points with a shifted 3×3 mesh. rev-vdW-DF2, vdW-DF2 and RPBE each relaxed the lowest structure and its references again, with no search of its own (so a looser form may be lower in it) and with the slab scaled to its own lattice, at 510 eV (570 for vdW-DF2). The free adsorbate is in a box, at Γ with 0.01 eV of smearing. The DFT code's cutoffs are the middle of a smooth edge, and its single points have its search for lower electronic states. The slab's runs have no spin.", "slab": "The slab was cut from the bulk crystal, with 7 atomic layers, and Ta outermost on both sides. The lowest 3 are held at the bulk's places. Its cell has 48 Ta and 36 N, and one adsorbate on one side, which is 1.12 per nm².", "search": "The learned potential PET-MAD with D3 and another learned potential proposed poses from 208 starts and 24 further moves. DFT took a few steps in 14 trials, and went on to relax 10. The search was for the whole molecule, and didn't look for its reactions, whose products may lie much lower. Starts were put in contact, so a barrier may lie between the gas and a structure here.", "known_errors": "Against 5 measured energies of small molecules on RuO₂, IrO₂ and TiN, r²SCAN+rVV10 failed our check. It missed them by 0.47 eV on average (41% of their mean), mostly binding too strongly. The other methods' errors in the energies were 31% in rev-vdW-DF2, 17% in vdW-DF2 and 36% in RPBE. None of those adsorbates split or took the slab's atoms. Against the RPA on its own structures, on Cu, Ru, Mo and TiN, r²SCAN+rVV10 bound molecules more strongly by 0.42 eV on average (44%, in 38 cases), and atoms and radicals by 0.45 eV (12%, in 17). rev-vdW-DF2 did so by 21% and 13%. In 70 random cases, two searches that were at least as thorough as this one differed by over 0.05 eV in five (by up to 1.2 eV, or about 50%), and in a sixth only one of them found a minimum with the molecule whole. So a lower structure is missed in a few per cent or more. In 25 cases, 1.3 to 2 times the area moved the energy by 0.02 eV on average (1%), and 0.19 at most. On ten metallic faces two more held layers moved CO's and O's energies by 0.06 eV on average (2%), and by 0.13 at most.", "notes": ["θ-TaN has the structure of WC, and isn't the usual hexagonal phase, ε. Barrier films are mostly cubic or amorphous.", "The energies here count from a higher, metastable form."], "outcome": "No start stayed whole when DFT relaxed it, even one that began with no bond to the surface, so there is no value for the whole adsorbate. The rest is for the lowest product of those starts or of the same at other sites, which needn't be the lowest that there is.", "energy_of_that_product_eV": {"r²SCAN+rVV10": -3.89, "rev-vdW-DF2": -3.42, "vdW-DF2": -3.34, "RPBE": -2.93}, "agreement": "The 4 functionals agree on the sign. They span 0.96 eV, or 25% of r²SCAN+rVV10's value.", "in_r²SCAN+rVV10": {"geometry": {"about": "A bond here is a distance within 0.4 Å of the sum of two covalent radii, or 0.3 Å with H.", "binding": "It is split into F (bonded to the surface's Ta) and H (bonded to the surface's Ta). Within the adsorbate 1 F–H bond opened.", "bonds_to_the_surface": {"adsorbate F to surface Ta (which had 3 N among its neighbours)": {"ang": [2.17, 2.2, 2.21], "bond_index_ICOBI": [0.3, 0.28, 0.28]}, "adsorbate H to surface Ta (which had 3 N among its neighbours)": {"ang": [1.99, 2.0, 2.0], "bond_index_ICOBI": [0.27, 0.25, 0.25]}}, "height_of_its_lowest_F_over_the_outermost_Ta_ang": 1.36, "largest_move_in_the_slab_but_for_H_ang": {"Ta": 0.05}, "shortest_distance_to_its_periodic_images_ang": 6.76}, "rVV10's_term_within_the_whole_eV": -0.13, "bader_charges_e": {"net_on_the_adsorbate's_atoms": -1.43, "at_its_closest_bonds_before_and_after": {"adsorbate F": [-0.72, -0.77], "adsorbate H": [0.72, -0.66], "surface Ta (which had 3 N among its neighbours)": [0.79, 1.01]}}, "dipole_of_the_free_adsorbate_debye": 1.79, "work_function_clean_and_covered_eV": [5.23, 5.06], "d_band_centre_of_the_clean_site_from_the_fermi_level_eV": {"Ta": 1.42}, "other_relaxed_structures": [{"binding": "It is split into F (bonded to the surface's Ta) and H (bonded to the surface's Ta). Within the adsorbate 1 F–H bond opened.", "energy_from_the_same_zero_eV": -3.8}], "structure": {"about": "In Å, from the slab's nearest atom, with z along the outward normal.", "cell_ang": [[10.15, 0.0, 0.0], [-5.075, 8.79, 0.0], [0.0, 0.0, 26.0]], "adsorbate": ["F -1.74 -0.02 1.36", "H 1.66 0.00 1.10"], "nearest_atoms_of_the_slab": ["Ta 0.00 0.00 0.00", "Ta 2.49 -1.47 0.01", "Ta 2.49 1.46 0.01", "Ta -2.59 -1.50 0.01", "Ta -2.59 1.50 0.01", "N -1.73 0.00 -1.42", "N 0.82 -1.46 -1.45", "N 0.82 1.46 -1.45", "N 3.35 0.00 -1.45", "Ta 5.03 0.00 0.00", "Ta -0.03 -2.98 0.00", "Ta -0.03 2.97 0.00"]}}, "as_the_other_functionals_relaxed_it": {"rev-vdW-DF2": {"lattice_longer_by_percent": 0.3, "bond_from_its_F_to_Ta_ang": 2.19}, "vdW-DF2": {"lattice_longer_by_percent": 2.7, "bond_from_its_F_to_Ta_ang": 2.25}, "RPBE": {"lattice_longer_by_percent": 1.2, "bond_from_its_F_to_Ta_ang": 2.23}}, "orbital_levels_from_the_vacuum_eV": {"about": "An empty level within 1.2 eV of the vacuum is left out.", "r²SCAN+rVV10": {"free_adsorbate": {"highest_filled": -10.07}}}, "runs_below": "They are those on the slab with its adsorbate, and any that ran out of memory. The references' had like inputs, and are left out with their warnings. The first steps were stopped after six on purpose, which the DFT code can call a failure.", "run_times": ["relaxations with a learned potential, and not DFT (86 atoms): 13 s on one shared H100.", "search for poses with the learned potential PET-MAD-S 1.6.0 and D3 (86 atoms): 408 s on 16 vCPUs (Intel Xeon).", "r²SCAN+rVV10 first steps from several poses in the DFT code, 5 runs (86 atoms): 171 to 639 s each on 8 vCPUs (AMD EPYC).", "r²SCAN+rVV10 relaxation, 8 runs (86 atoms): 312 to 873 s each on 8 vCPUs (AMD EPYC, Intel Xeon).", "run in the DFT code that needed more memory, 2 runs: 405 to 509 s each on 8 vCPUs (AMD EPYC).", "r²SCAN+rVV10 single point (86 atoms): 477 s on 16 vCPUs (AMD EPYC).", "r²SCAN+rVV10 single point (86 atoms): 386 s on 8 vCPUs (AMD EPYC).", "rev-vdW-DF2 relaxation (86 atoms): 80 s on 8 vCPUs (AMD EPYC).", "rev-vdW-DF2 single point (86 atoms): 146 s on 8 vCPUs (AMD EPYC).", "vdW-DF2 relaxation (86 atoms): 112 s on 8 vCPUs (AMD EPYC).", "vdW-DF2 single point (86 atoms): 106 s on 8 vCPUs (AMD EPYC).", "RPBE relaxation (86 atoms): 81 s on 8 vCPUs (AMD EPYC).", "RPBE single point (86 atoms): 88 s on 8 vCPUs (AMD EPYC)."]}